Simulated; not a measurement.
{"material": "amorphous Ho₁O₀.₉₁N₀.₃₉ on Si", "family": "amorphous insulators on silicon, germanium and other cubic channels", "design": {"channel": "Si", "host": "Ho", "guest": null, "share": 0.4, "nitrogen": 0.3}, "what": "one periodic stack of amorphous Ho₁O₀.₉₁N₀.₃₉ and Si(001), with two interfaces", "formula": "Ho49N23O55Si88", "method": "A stack is periodic, with two abrupt interfaces on Si(001), and has no native oxide, interlayer, hydrogen or fixed charge. The insulator has just enough extra anions to take the electrons of the faces' cut bonds. The insulator was melted and quenched between the faces by the learned potential PET-MAD, with every mass set to 25 u, under restraints that keep the channel whole, its back bonds free of anions, the anions apart and the film unpolarised. Then r²SCAN relaxed it for up to about eight steps at one k-point, with the channel's inner planes held, and lined up the two sides by the potentials at their atoms. The insulator's edges are medians over 6 cells of the glass alone, which PET-MAD quenched and r²SCAN relaxed. They are from PBE0 with 1/ε∞ of exact exchange, in one snapshot of PET-MAD's zero-point and 300 K vibrations. The channel's edges are HSE06's at r²SCAN's lattice, with the valence edge raised as spin–orbit coupling raises r²SCAN's. The code is our DFT code, but for the channel's lattice and spin–orbit shift and the glass's ε∞, which are VASP's.", "check_against_measurements": {"summary": "This method failed its check, against internal photoemission from one group on 12 channels and photoemission from seven groups on silicon. Between channels, a change in the insulator's conduction edge over the channel's valence edge was 0.68 eV off (root mean square), where 0.5 was allowed and predicting no change gives 0.70. A change of insulator was 0.69 eV off for electrons, against 0.64, and 0.87 for holes, against 0.92. Without silica, both were about twice as far off as predicting no change. Against internal photoemission, the conduction edges of insulators other than silica lay 0.5 eV too low on silicon, on average, and 0.5 eV too high on germanium. Barriers for holes were 0.7 eV too high on average, and Al₂O₃'s and HfO₂'s on silicon 0.9 to 2.3 eV too high. Nine of the alloy channels weren't compared, SiGe among them. The channel's gap, which the barrier for electrons subtracts, is unchecked, as are the density, the permittivity and the bonds.", "properties": {}}, "known_limit": "Where our DFT code holds a lanthanide's 4f shell in the core, it uses pslibrary's PAW files with an added f projector. That projector was set by agreement with VASP, so a repeat in VASP isn't wholly independent.", "caveats": ["The potential feels no long-range field, and it sets where the ions near the interface end up, and so the interface's dipole. Melting eight pairs again in r²SCAN moved their mean barriers by up to 0.7 eV, and the standard errors leave that out.", "A stack has a gap if r²SCAN gives it over 0.3 eV at its one k-point. The others are averaged in, and the mean is unsound if they are the majority.", "The learned potential treated Ho as Y. DFT has Ho with its 4f shell in the core, so the edges leave out any 4f levels.", "By our own rule, a cell is partly crystallised if its cations' strongest Bragg peak is over half a perfect crystal's. Glassy ones have 0.15 to 0.4 of it, and some lie between.", "The hybrid's gaps of these glasses can miss those of real films by about 2 eV either way. Silica's is 9.9 eV against a measured 8.9 (Afanas'ev and Stesmans, 2000)."], "this_stack": {"electron_barrier_ev": 1.525, "hole_barrier_ev": 0.787, "r2scan_gap_at_one_k_point_ev": 0.075}, "mean_of_all_stacks": {"electron_barrier_ev": 0.949, "hole_barrier_ev": 1.363, "percent_with_a_gap": 80.0}, "partly_crystallised": false, "strongest_bragg_peak_of_the_cations": 0.403, "mean_atom_of_the_channel_faces": {"bonds_to_insulator_anions": 1.75, "bonds_to_insulator_cations": 0.0, "bonds_along_the_face": 0.25, "share_with_under_four_bonds": 0.125}, "largest_force_left_ev_angstrom": 0.08, "quench_ps": 14.1, "structure_from_learned_potential": {"lattice_angstrom": [[10.88, 0.0, 0.0], [0.0, 10.88, 0.0], [0.0, 0.0, 31.959]], "sites_fractional": [["Si", 0.9576, 0.947, 0.4201], ["Si", 0.2639, 0.2519, 0.4295], ["Si", 0.9942, 0.5513, 0.4328], ["Si", 0.2169, 0.734, 0.4266], ["Si", 0.5336, 0.0313, 0.4327], ["Si", 0.7437, 0.234, 0.4307], ["Si", 0.453, 0.4702, 0.4303], ["Si", 0.7869, 0.8017, 0.4149], ["Si", 0.1121, 0.3767, 0.3915], ["Si", 0.38, 0.122, 0.3858], ["Si", 0.1222, 0.8731, 0.3803], ["Si", 0.3603, 0.618, 0.3844], ["Si", 0.6243, 0.3775, 0.389], ["Si", 0.8749, 0.1224, 0.3851], ["Si", 0.6196, 0.8891, 0.3823], ["Si", 0.8745, 0.6347, 0.3787], ["Si", 0.9999, 0.2518, 0.3434], ["Si", 0.2526, 0.0019, 0.3415], ["Si", 0.0025, 0.7508, 0.337], ["Si", 0.239, 0.4922, 0.3423], ["Si", 0.5031, 0.2514, 0.3428], ["Si", 0.75, 0.0045, 0.3396], ["Si", 0.4953, 0.7478, 0.3431], ["Si", 0.7454, 0.4993, 0.342], ["Si", 0.125, 0.125, 0.2979], ["Si", 0.375, 0.375, 0.2979], ["Si", 0.125, 0.625, 0.2979], ["Si", 0.375, 0.875, 0.2979], ["Si", 0.625, 0.125, 0.2979], ["Si", 0.875, 0.375, 0.2979], ["Si", 0.625, 0.625, 0.2979], ["Si", 0.875, 0.875, 0.2979], ["Si", 0.0, 0.0, 0.2553], ["Si", 0.25, 0.25, 0.2553], ["Si", 0.0, 0.5, 0.2553], ["Si", 0.25, 0.75, 0.2553], ["Si", 0.5, 0.0, 0.2553], ["Si", 0.75, 0.25, 0.2553], ["Si", 0.5, 0.5, 0.2553], ["Si", 0.75, 0.75, 0.2553], ["Si", 0.125, 0.375, 0.2128], ["Si", 0.375, 0.125, 0.2128], ["Si", 0.125, 0.875, 0.2128], ["Si", 0.375, 0.625, 0.2128], ["Si", 0.625, 0.375, 0.2128], ["Si", 0.875, 0.125, 0.2128], ["Si", 0.625, 0.875, 0.2128], ["Si", 0.875, 0.625, 0.2128], ["Si", 0.0, 0.25, 0.1702], ["Si", 0.25, 0.0, 0.1702], ["Si", 0.0, 0.75, 0.1702], ["Si", 0.25, 0.5, 0.1702], ["Si", 0.5, 0.25, 0.1702], ["Si", 0.75, 0.0, 0.1702], ["Si", 0.5, 0.75, 0.1702], ["Si", 0.75, 0.5, 0.1702], ["Si", 0.125, 0.125, 0.1277], ["Si", 0.375, 0.375, 0.1277], ["Si", 0.125, 0.625, 0.1277], ["Si", 0.375, 0.875, 0.1277], ["Si", 0.625, 0.125, 0.1277], ["Si", 0.875, 0.375, 0.1277], ["Si", 0.625, 0.625, 0.1277], ["Si", 0.875, 0.875, 0.1277], ["Si", 0.0029, 0.998, 0.0833], ["Si", 0.2525, 0.2455, 0.0831], ["Si", 0.9968, 0.502, 0.0852], ["Si", 0.249, 0.7493, 0.0856], ["Si", 0.4975, 0.0026, 0.0857], ["Si", 0.7453, 0.2541, 0.0856], ["Si", 0.5032, 0.4972, 0.0823], ["Si", 0.751, 0.7476, 0.0827], ["Si", 0.1191, 0.3732, 0.044], ["Si", 0.3845, 0.1223, 0.0382], ["Si", 0.1256, 0.8629, 0.0396], ["Si", 0.3736, 0.6284, 0.0427], ["Si", 0.6261, 0.3675, 0.0375], ["Si", 0.8688, 0.1283, 0.045], ["Si", 0.6139, 0.8735, 0.0438], ["Si", 0.8776, 0.6207, 0.0386], ["Si", 0.9738, 0.2678, 0.0006], ["Si", 0.295, 0.9499, 0.0011], ["Si", 0.0247, 0.7039, 0.9882], ["Si", 0.2341, 0.5115, 0.0031], ["Si", 0.5429, 0.2193, 0.9855], ["Si", 0.7287, 0.0127, 0.0042], ["Si", 0.4617, 0.7831, 0.9986], ["Si", 0.7685, 0.4788, 0.9939], ["Ho", 0.8835, 0.8744, 0.8572], ["Ho", 0.6362, 0.5817, 0.6983], ["O", 0.0735, 0.4622, 0.6417], ["O", 0.6905, 0.444, 0.5366], ["O", 0.2892, 0.9577, 0.6385], ["N", 0.0707, 0.3012, 0.5351], ["N", 0.615, 0.3793, 0.7473], ["O", 0.4822, 0.1019, 0.6627], ["O", 0.2374, 0.0032, 0.9558], ["O", 0.0228, 0.4376, 0.7338], ["Ho", 0.4112, 0.1265, 0.8058], ["Ho", 0.8423, 0.4897, 0.8903], ["O", 0.7407, 0.1339, 0.6592], ["Ho", 0.0363, 0.5515, 0.7976], ["N", 0.5775, 0.4154, 0.6484], ["O", 0.2825, 0.5018, 0.5541], ["Ho", 0.2271, 0.3768, 0.8539], ["N", 0.1441, 0.6105, 0.9767], ["O", 0.8085, 0.2799, 0.475], ["O", 0.7796, 0.2817, 0.8848], ["Ho", 0.2741, 0.3252, 0.5203], ["Ho", 0.8971, 0.8017, 0.7498], ["N", 0.5115, 0.6411, 0.7825], ["N", 0.8722, 0.1872, 0.7458], ["O", 0.4549, 0.9711, 0.5638], ["O", 0.4977, 0.5556, 0.4702], ["N", 0.314, 0.648, 0.6337], ["Ho", 0.1378, 0.6246, 0.594], ["O", 0.025, 0.998, 0.8945], ["O", 0.2007, 0.2139, 0.894], ["N", 0.1088, 0.6469, 0.4521], ["Ho", 0.11, 0.9366, 0.6038], ["O", 0.7705, 0.9398, 0.7161], ["O", 0.0117, 0.1105, 0.6345], ["O", 0.5511, 0.7758, 0.6903], ["O", 0.6166, 0.1523, 0.8266], ["O", 0.5132, 0.0368, 0.7501], ["Ho", 0.1826, 0.3485, 0.7003], ["N", 0.9811, 0.7644, 0.9414], ["N", 0.3351, 0.4797, 0.7029], ["Ho", 0.2755, 0.6798, 0.7], ["Ho", 0.5961, 0.2558, 0.6904], ["O", 0.713, 0.9111, 0.6078], ["O", 0.0377, 0.9596, 0.7423], ["N", 0.8849, 0.5537, 0.4712], ["O", 0.5103, 0.7245, 0.539], ["Ho", 0.3413, 0.6495, 0.5114], ["O", 0.2173, 0.1645, 0.4699], ["O", 0.9952, 0.9446, 0.4703], ["Ho", 0.7121, 0.6417, 0.8114], ["O", 0.8804, 0.3749, 0.9821], ["O", 0.7855, 0.6871, 0.8761], ["N", 0.809, 0.6122, 0.735], ["Ho", 0.8198, 0.0994, 0.5954], ["N", 0.4832, 0.2682, 0.9392], ["Ho", 0.8445, 0.7485, 0.6023], ["Ho", 0.9651, 0.1904, 0.8743], ["N", 0.8132, 0.464, 0.8189], ["Ho", 0.2451, 0.9825, 0.8807], ["Ho", 0.0461, 0.1091, 0.5117], ["Ho", 0.3949, 0.8015, 0.6002], ["O", 0.5681, 0.5183, 0.8677], ["O", 0.9609, 0.6064, 0.5561], ["Ho", 0.8283, 0.3884, 0.7546], ["O", 0.752, 0.7791, 0.4641], ["O", 0.2618, 0.2803, 0.6324], ["O", 0.2957, 0.8013, 0.4639], ["Ho", 0.7265, 0.4419, 0.6049], ["Ho", 0.9046, 0.413, 0.5211], ["N", 0.6388, 0.1023, 0.9741], ["Ho", 0.4207, 0.4522, 0.7653], ["Ho", 0.6354, 0.3513, 0.8334], ["N", 0.3563, 0.3632, 0.4527], ["O", 0.0638, 0.2893, 0.8246], ["Ho", 0.6104, 0.2521, 0.5131], ["O", 0.4305, 0.045, 0.8699], ["N", 0.2477, 0.1891, 0.7391], ["Ho", 0.7405, 0.0626, 0.7817], ["Ho", 0.3907, 0.6411, 0.8433], ["O", 0.4093, 0.3224, 0.8212], ["O", 0.2102, 0.0798, 0.5549], ["Ho", 0.5305, 0.8287, 0.7559], ["Ho", 0.6325, 0.9567, 0.6674], ["Ho", 0.9155, 0.067, 0.6951], ["O", 0.5174, 0.7322, 0.9543], ["O", 0.2482, 0.534, 0.8054], ["Ho", 0.3166, 0.9536, 0.5121], ["O", 0.8605, 0.3037, 0.5898], ["N", 0.9854, 0.7494, 0.8109], ["Ho", 0.9699, 0.5888, 0.6853], ["O", 0.7688, 0.7548, 0.5395], ["N", 0.2499, 0.7853, 0.8584], ["Ho", 0.375, 0.1251, 0.6018], ["O", 0.3165, 0.5281, 0.8946], ["O", 0.7826, 0.598, 0.6429], ["N", 0.2368, 0.7937, 0.5554], ["N", 0.7111, 0.5397, 0.9501], ["Ho", 0.9495, 0.7364, 0.5006], ["O", 0.6917, 0.1033, 0.5438], ["O", 0.2144, 0.0267, 0.8142], ["O", 0.3254, 0.8473, 0.7411], ["Ho", 0.6099, 0.0969, 0.8972], ["Ho", 0.1686, 0.8376, 0.7901], ["Ho", 0.0714, 0.1399, 0.7783], ["Ho", 0.7262, 0.7613, 0.9364], ["Ho", 0.3303, 0.0318, 0.7061], ["O", 0.0912, 0.6875, 0.7317], ["Ho", 0.6302, 0.9114, 0.534], ["O", 0.0455, 0.5073, 0.873], ["O", 0.4389, 0.2544, 0.5508], ["Ho", 0.2733, 0.2288, 0.9538], ["Ho", 0.6689, 0.6187, 0.5], ["Ho", 0.4961, 0.4845, 0.9317], ["O", 0.8173, 0.9209, 0.9774], ["Ho", 0.3793, 0.4567, 0.6306], ["O", 0.3152, 0.4217, 0.9732], ["O", 0.8978, 0.0609, 0.8258], ["N", 0.0241, 0.7618, 0.6344], ["O", 0.0353, 0.1906, 0.9622], ["Ho", 0.0085, 0.9688, 0.9593], ["O", 0.4962, 0.9649, 0.4773], ["O", 0.9566, 0.9876, 0.5594], ["N", 0.6222, 0.1505, 0.4482], ["Ho", 0.0664, 0.289, 0.605], ["O", 0.7186, 0.9304, 0.8961], ["O", 0.7278, 0.8504, 0.7951], ["Ho", 0.1427, 0.656, 0.9035]]}, "structure_after_r2scan": {"lattice_angstrom": [[10.88, 0.0, 0.0], [0.0, 10.88, 0.0], [0.0, 0.0, 31.959]], "sites_fractional": [["Si", 0.9593, 0.9482, 0.4217], ["Si", 0.2672, 0.2579, 0.4308], ["Si", 0.9917, 0.5564, 0.4358], ["Si", 0.221, 0.7356, 0.4297], ["Si", 0.5382, 0.0315, 0.4361], ["Si", 0.7438, 0.2382, 0.4318], ["Si", 0.4575, 0.4741, 0.4322], ["Si", 0.7894, 0.804, 0.4173], ["Si", 0.1141, 0.3791, 0.39], ["Si", 0.3817, 0.1223, 0.3863], ["Si", 0.126, 0.875, 0.382], ["Si", 0.3633, 0.6212, 0.3858], ["Si", 0.624, 0.3802, 0.389], ["Si", 0.8763, 0.1239, 0.3861], ["Si", 0.6197, 0.8882, 0.3831], ["Si", 0.8714, 0.6359, 0.3789], ["Si", 0.0006, 0.2516, 0.3434], ["Si", 0.2535, 0.0029, 0.3419], ["Si", 0.0046, 0.7517, 0.3386], ["Si", 0.2424, 0.4957, 0.343], ["Si", 0.5037, 0.2524, 0.3434], ["Si", 0.7506, 0.005, 0.3407], ["Si", 0.4958, 0.7483, 0.3435], ["Si", 0.746, 0.4988, 0.342], ["Si", 0.125, 0.125, 0.2979], ["Si", 0.375, 0.375, 0.2979], ["Si", 0.125, 0.625, 0.2979], ["Si", 0.375, 0.875, 0.2979], ["Si", 0.625, 0.125, 0.2979], ["Si", 0.875, 0.375, 0.2979], ["Si", 0.625, 0.625, 0.2979], ["Si", 0.875, 0.875, 0.2979], ["Si", 0.0, 0.0, 0.2553], ["Si", 0.25, 0.25, 0.2553], ["Si", 0.0, 0.5, 0.2553], ["Si", 0.25, 0.75, 0.2553], ["Si", 0.5, 0.0, 0.2553], ["Si", 0.75, 0.25, 0.2553], ["Si", 0.5, 0.5, 0.2553], ["Si", 0.75, 0.75, 0.2553], ["Si", 0.125, 0.375, 0.2128], ["Si", 0.375, 0.125, 0.2128], ["Si", 0.125, 0.875, 0.2128], ["Si", 0.375, 0.625, 0.2128], ["Si", 0.625, 0.375, 0.2128], ["Si", 0.875, 0.125, 0.2128], ["Si", 0.625, 0.875, 0.2128], ["Si", 0.875, 0.625, 0.2128], ["Si", 0.0, 0.25, 0.1702], ["Si", 0.25, 0.0, 0.1702], ["Si", 0.0, 0.75, 0.1702], ["Si", 0.25, 0.5, 0.1702], ["Si", 0.5, 0.25, 0.1702], ["Si", 0.75, 0.0, 0.1702], ["Si", 0.5, 0.75, 0.1702], ["Si", 0.75, 0.5, 0.1702], ["Si", 0.125, 0.125, 0.1277], ["Si", 0.375, 0.375, 0.1277], ["Si", 0.125, 0.625, 0.1277], ["Si", 0.375, 0.875, 0.1277], ["Si", 0.625, 0.125, 0.1277], ["Si", 0.875, 0.375, 0.1277], ["Si", 0.625, 0.625, 0.1277], ["Si", 0.875, 0.875, 0.1277], ["Si", 0.0048, 0.9953, 0.0833], ["Si", 0.2549, 0.2448, 0.083], ["Si", 0.9982, 0.5006, 0.0848], ["Si", 0.2508, 0.7462, 0.0849], ["Si", 0.5001, 0.0021, 0.0853], ["Si", 0.7478, 0.2527, 0.0851], ["Si", 0.5045, 0.4971, 0.0823], ["Si", 0.7522, 0.7463, 0.0827], ["Si", 0.1234, 0.3731, 0.0444], ["Si", 0.388, 0.1236, 0.0374], ["Si", 0.1269, 0.8605, 0.0389], ["Si", 0.3774, 0.626, 0.0418], ["Si", 0.6289, 0.3689, 0.0374], ["Si", 0.8732, 0.1262, 0.0453], ["Si", 0.6186, 0.873, 0.0438], ["Si", 0.8787, 0.6198, 0.0381], ["Si", 0.9806, 0.2653, 0.0015], ["Si", 0.2987, 0.9491, 0.0002], ["Si", 0.0293, 0.7051, 0.9871], ["Si", 0.238, 0.5089, 0.0016], ["Si", 0.5443, 0.2189, 0.9848], ["Si", 0.7342, 0.0119, 0.0036], ["Si", 0.4676, 0.7828, 0.9984], ["Si", 0.7741, 0.4744, 0.9915], ["Ho", 0.8885, 0.8742, 0.857], ["Ho", 0.6492, 0.5819, 0.6992], ["O", 0.0802, 0.4619, 0.6434], ["O", 0.6997, 0.4414, 0.539], ["O", 0.3028, 0.958, 0.6399], ["N", 0.0765, 0.2934, 0.5373], ["N", 0.6295, 0.3792, 0.7488], ["O", 0.4964, 0.1057, 0.6642], ["O", 0.242, 0.0007, 0.9545], ["O", 0.0337, 0.4419, 0.7343], ["Ho", 0.4226, 0.1213, 0.8091], ["Ho", 0.8578, 0.4947, 0.8878], ["O", 0.7549, 0.1303, 0.6583], ["Ho", 0.0479, 0.5587, 0.7966], ["N", 0.5934, 0.413, 0.6507], ["O", 0.286, 0.4992, 0.5536], ["Ho", 0.2324, 0.3768, 0.8519], ["N", 0.1473, 0.6095, 0.9765], ["O", 0.8079, 0.2874, 0.4752], ["O", 0.7987, 0.2906, 0.883], ["Ho", 0.2802, 0.3218, 0.5232], ["Ho", 0.8983, 0.8045, 0.7515], ["N", 0.5189, 0.6427, 0.7793], ["N", 0.8753, 0.1895, 0.7459], ["O", 0.4702, 0.9656, 0.5687], ["O", 0.5063, 0.5569, 0.472], ["N", 0.3259, 0.642, 0.6377], ["Ho", 0.1506, 0.6218, 0.597], ["O", 0.0301, 0.9975, 0.8939], ["O", 0.2021, 0.2165, 0.8929], ["N", 0.1064, 0.6516, 0.4515], ["Ho", 0.1215, 0.9329, 0.6066], ["O", 0.7753, 0.9443, 0.7171], ["O", 0.0207, 0.1079, 0.6344], ["O", 0.5646, 0.7772, 0.6889], ["O", 0.6232, 0.1491, 0.8294], ["O", 0.5186, 0.0379, 0.7528], ["Ho", 0.1859, 0.3495, 0.7003], ["N", 0.9845, 0.764, 0.9402], ["N", 0.3457, 0.47, 0.705], ["Ho", 0.2928, 0.6722, 0.7047], ["Ho", 0.6179, 0.2539, 0.6917], ["O", 0.7295, 0.9105, 0.6078], ["O", 0.0376, 0.9564, 0.7446], ["N", 0.8861, 0.555, 0.4743], ["O", 0.522, 0.7232, 0.542], ["Ho", 0.3546, 0.6482, 0.5161], ["O", 0.2159, 0.1733, 0.4698], ["O", 0.9967, 0.9445, 0.4716], ["Ho", 0.7161, 0.6412, 0.811], ["O", 0.8853, 0.3703, 0.9828], ["O", 0.7883, 0.6873, 0.8751], ["N", 0.8202, 0.6139, 0.7354], ["Ho", 0.8365, 0.0961, 0.5957], ["N", 0.4871, 0.2684, 0.9384], ["Ho", 0.8593, 0.7455, 0.6039], ["Ho", 0.9749, 0.19, 0.872], ["N", 0.8244, 0.4685, 0.8188], ["Ho", 0.2466, 0.9786, 0.8795], ["Ho", 0.0647, 0.1004, 0.5146], ["Ho", 0.4057, 0.7987, 0.6065], ["O", 0.571, 0.5105, 0.8643], ["O", 0.9732, 0.6066, 0.5579], ["Ho", 0.841, 0.3928, 0.7554], ["O", 0.7583, 0.778, 0.4663], ["O", 0.2716, 0.282, 0.6298], ["O", 0.3002, 0.7961, 0.468], ["Ho", 0.7394, 0.4438, 0.6068], ["Ho", 0.9116, 0.4087, 0.5234], ["N", 0.6415, 0.1021, 0.9749], ["Ho", 0.4377, 0.4479, 0.766], ["Ho", 0.6548, 0.3487, 0.834], ["N", 0.3591, 0.3677, 0.4531], ["O", 0.0716, 0.288, 0.8229], ["Ho", 0.6213, 0.2495, 0.5162], ["O", 0.4332, 0.0426, 0.8723], ["N", 0.2329, 0.1779, 0.7323], ["Ho", 0.7466, 0.0627, 0.7822], ["Ho", 0.3934, 0.6405, 0.8403], ["O", 0.4072, 0.3149, 0.8191], ["O", 0.2255, 0.071, 0.5552], ["Ho", 0.5407, 0.8301, 0.7539], ["Ho", 0.6452, 0.9586, 0.6663], ["Ho", 0.9237, 0.068, 0.6963], ["O", 0.5268, 0.7342, 0.9544], ["O", 0.258, 0.5336, 0.8043], ["Ho", 0.3344, 0.9417, 0.5184], ["O", 0.8693, 0.3039, 0.591], ["N", 0.992, 0.7532, 0.8112], ["Ho", 0.9834, 0.5938, 0.6873], ["O", 0.7781, 0.7495, 0.5418], ["N", 0.2559, 0.7841, 0.8571], ["Ho", 0.3858, 0.1243, 0.6041], ["O", 0.3237, 0.5304, 0.8928], ["O", 0.7951, 0.5994, 0.6443], ["N", 0.2534, 0.7885, 0.5601], ["N", 0.7176, 0.5359, 0.9481], ["Ho", 0.9528, 0.7382, 0.5042], ["O", 0.7061, 0.1006, 0.5444], ["O", 0.2223, 0.0285, 0.8138], ["O", 0.336, 0.848, 0.741], ["Ho", 0.6109, 0.0897, 0.8976], ["Ho", 0.1725, 0.8415, 0.788], ["Ho", 0.0788, 0.1387, 0.777], ["Ho", 0.7342, 0.7606, 0.9356], ["Ho", 0.3436, 0.0312, 0.7065], ["O", 0.1069, 0.6873, 0.7339], ["Ho", 0.6433, 0.9077, 0.5389], ["O", 0.0579, 0.5108, 0.871], ["O", 0.4472, 0.2455, 0.5504], ["Ho", 0.2756, 0.2261, 0.9519], ["Ho", 0.677, 0.6157, 0.5033], ["Ho", 0.4996, 0.4808, 0.9283], ["O", 0.8222, 0.9231, 0.9756], ["Ho", 0.3927, 0.4517, 0.636], ["O", 0.3148, 0.4195, 0.9705], ["O", 0.9008, 0.06, 0.826], ["N", 0.0378, 0.7604, 0.6355], ["O", 0.0475, 0.1872, 0.9644], ["Ho", 0.0141, 0.9686, 0.9579], ["O", 0.5075, 0.9621, 0.4801], ["O", 0.9715, 0.9764, 0.5607], ["N", 0.6229, 0.1542, 0.449], ["Ho", 0.0729, 0.2891, 0.6071], ["O", 0.72, 0.9264, 0.8959], ["O", 0.7349, 0.8498, 0.7948], ["Ho", 0.1532, 0.6557, 0.9025]]}, "definitions": "The barrier for holes is the channel's valence edge less the insulator's, and that for electrons is the insulator's conduction edge less the channel's. By our own rule, the glass's valence edge passes over one filled level for every 20 anions, which in oxides usually puts it 0.2 to 0.7 eV under the highest, and with nitrogen can put it further. Its conduction edge passes over up to as many empty levels that are spread over fewer than ten atoms.", "run_times": ["r²SCAN and HSE06 on the channel's crystal in our DFT code (8 atoms): 26 s on 16 vCPUs (Intel Xeon).", "melt, quench and vibrations of the glass with PET-MAD, 6 runs (99 atoms): 2,277 to 2,701 s each on 4 vCPUs (AMD EPYC).", "r²SCAN relaxation of the glass in our DFT code, 6 runs (99 atoms): 150 to 256 s each on 16 vCPUs (AMD EPYC, Intel Xeon).", "levels of the glass in our DFT code, once with HSE06 and twice with dielectric-dependent PBE0, 6 runs (99 atoms): 302 to 2,046 s each on 16 vCPUs (AMD EPYC, Intel Xeon).", "melt and quench of the insulator on the channel with PET-MAD, 10 runs (215 atoms): 451 to 3,011 s each on 16 vCPUs (AMD EPYC, Intel Xeon).", "r²SCAN relaxation of the stack in our DFT code, 10 runs (215 atoms): 160 to 277 s each on 16 vCPUs (AMD EPYC, Intel Xeon)."]}